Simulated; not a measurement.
{"formula": "BiMnO(AsO4)", "space_group": "P-1", "property": "magnetic ordering temperature, exchange couplings and magnons", "method": {"name": "r²SCAN+U (U = 1.7 eV on Mn) fit to collinear orders' energies, with a classical Monte Carlo", "program": "The DFT code and UppASD 6.0.2", "known_error": "On oxides and fluorides with a U it was mostly too low, and came within a quarter of the measured ordering temperature for 7 of 9 in our first test but only 1 of 11 in a second, where it gave 0.1 to 2 times the measured one, and it was far too high for a ferromagnetic iodide."}, "notes": ["The couplings are from the energies of collinear orders, with the relaxed crystal held. 22 runs were made, in cells of up to 32 atoms. The k-meshes have 24 to 48 points.", "The magnons are from linear spin-wave theory without anisotropy.", "The Curie–Weiss temperature is much rougher than an ordering temperature, and can have the wrong sign where couplings compete.", "A coupling's neighbours are the number of such pairs that an atom of its first site has, on average.", "With the same couplings, quantum spins S would have mean-field and Curie–Weiss temperatures (S + 1)/S times as large as these classical ones.", "With a U the couplings and magnons may still be too strong. Classical spins order too low, which can hide that in the temperature.", "The values leave out spin–orbit coupling.", "The remaining notes are on the crystal's structure and ground state.", "In our tests on oxides of divalent Mn or Ni, the gap in r²SCAN with a U was mostly too narrow, by up to 1.8 eV.", "With spin–orbit coupling a gap in r²SCAN+U is usually too narrow, so it needn't be nearer the real one than the gap without.", "r²SCAN+U can choose the wrong magnetic order, or give one to a crystal that really has none."], "caution": "Some of these results are doubtful; see the notes after them.", "structure": {"cell": {"a": 5.383, "b": 6.922, "c": 6.917, "alpha": 109.42, "beta": 96.45, "gamma": 109.05}, "sites": [["Bi", "2i", 0.0881, 0.027, 0.2565], ["Mn", "2i", 0.3269, 0.7159, 0.8669], ["As", "2i", 0.3489, 0.6193, 0.3224], ["O", "2i", 0.0967, 0.3752, 0.2828], ["O", "2i", 0.2218, 0.7245, 0.1637], ["O", "2i", 0.2637, 0.0469, 0.003], ["O", "2i", 0.3679, 0.407, 0.7397], ["O", "2i", 0.429, 0.7917, 0.5819]], "relaxed_in": "r²SCAN+U (U = 1.7 eV on Mn)", "starting_structure": "a calculated one from the Materials Project"}, "values": {"neel_temperature_K": 12, "mean_field_temperature_K": 19, "curie_weiss_temperature_K": -15, "model_keeps_the_order": true, "magnon_bandwidth_meV": 2.3, "fastest_magnon_speed_km_per_s": 1.3, "slowest_magnon_speed_km_per_s": 0.3, "mean_spins_with_what_they_induce_μB": {"Mn": 5.0}, "chief_couplings": [{"pair": "Mn–Mn", "distance_Å": 3.46, "neighbours": 1, "spins": "parallel", "J_meV": 0.73}, {"pair": "Mn–Mn", "distance_Å": 4.72, "neighbours": 1, "spins": "parallel", "J_meV": -0.05}, {"pair": "Mn–Mn", "distance_Å": 4.79, "neighbours": 1, "spins": "opposed", "J_meV": 0.08}, {"pair": "Mn–Mn", "distance_Å": 5.38, "neighbours": 2, "spins": "opposed", "J_meV": -0.17}, {"pair": "Mn–Mn", "distance_Å": 5.82, "neighbours": 1, "spins": "opposed", "J_meV": -1.73}, {"pair": "Mn–Mn", "distance_Å": 6.08, "neighbours": 1, "spins": "opposed", "J_meV": -1.14}, {"pair": "Mn–Mn", "distance_Å": 6.92, "neighbours": 2, "spins": "opposed", "J_meV": -0.53}, {"pair": "Mn–Mn", "distance_Å": 6.92, "neighbours": 2, "spins": "parallel", "J_meV": -0.07}, {"pair": "Mn–Mn", "distance_Å": 7.44, "neighbours": 1, "spins": "opposed", "J_meV": -0.09}]}, "ground_state": {"method": "r²SCAN+U", "program": "dft", "energy_above_hull_meV_per_atom": 0, "magnetic_order": "antiferromagnetic"}, "notes_on_the_results": {"notes": ["They are fitted to E = −Σ J e·e over pairs of unit vectors, so a positive J favours parallel spins. There are 11 couplings, out to 7.4 Å, which take in those of longer bonds. Of the couplings, 2 are too small to tell from none, and taken as none. The fit has no separate term for one bond within that reach. The fit misses the energies by 0.05 meV per spin, where those energies span 4.6 meV per spin. So large a misfit could hide weak couplings that matter, so the results are rough.", "All of one atom's couplings add up to: Mn +4.83 meV. In such a sum each counts as positive where it favours this order. In the model, parallel spins lie 4.3 meV per spin above this order, with the structure held.", "In the model this order is stable against every small turn, so no spiral, canting or other order lies lower.", "The remaining notes are on the crystal's structure and ground state.", "The ground state's band edges weren't searched for again with spin–orbit coupling, so its gap with that may be too wide."]}, "run_times": {"this_property": ["r²SCAN+U single point, 22 runs (spin-polarised): from 10 s (32 atoms, 24 k-points) to 17 s (32 atoms, 36 k-points) on 16 vCPUs (AMD EPYC), summing to 4.4 min.", "UppASD, classical Heisenberg Monte Carlo temperature scan with the model's ground state and spin waves (4 spins and 24 couplings per cell, supercells of some thousands of spins): 24 s on 16 vCPUs (AMD EPYC).", "Together these used 76 vCPU-minutes."]}}